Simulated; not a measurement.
{"material": "amorphous SiO₂/largely crystalline HfO₂ with an oxide layer of 75% La and 25% P", "family": "dipole layers between amorphous silica and largely crystalline hafnia", "design": {"dopant": "La", "codopant": "P", "share": 25}, "added_cations_1e14_per_cm2": {"La": 5.44, "P": 1.81}, "method": "Learned potentials made this structure. NEP89 quenched the two films, and PET-MAD relaxed them, and then, with every mass set to 25 u, melted the middle of the stack at 5000 K, held it at 3200 K for 4.5 ps, cooled it to 1400 K in 9 ps and then to 100 K, and relaxed it. r²SCAN at 500 eV (PAW, Γ point, dipole correction) then relaxed it for up to 12 steps, towards 0.12 eV/Å. Atoms tagged 0 stayed where the potentials put them, and those tagged 2 moved as one body. The undoped stacks' and crystalline oxides' values were calculated beforehand in the DFT code, with the same PAW files. A threshold shift is the vacuum step of a blank, which is the same stack with a layer of HfO₂, less this stack's. In trials with P alone, no chain of bonds joined the silica to the hafnia in 3 of 16 cells. The shift of such a cell is that of two separate faces with the oxide between them, and not of a bonded gate stack.", "check_against_measurements": "This method missed its check: for six elements, differences between mean shifts were 0.32 V off, where 0.25 was allowed and predicting no change gives 0.44. That supports a large change's direction, and not its size. The other quantities are unchecked. No measured shift was compared for P.", "limits": "There is no silicon channel, gate metal or fixed charge, and the layer was put at the interface by hand. The potentials have no explicit long-range electrostatics. PET-MAD's energies favour large dipoles more than r²SCAN's do, so it probably exaggerates differences between layers. The slab's free faces can set its gap. The melt's height is fixed by an assumed volume for each oxide, which the added thickness mostly repeats.", "note": "This is one small glass. Its step scatters from glass to glass by 0.6 to 1.2 V, depending on the layer, so only the mean of many is a prediction. A state's shares are as the DFT code divides it among the atoms, and another division would give other shares.", "zero_of_the_shifts": "The blank only adds HfO₂ to HfO₂, which should shift nothing, yet its vacuum step lies 0.26 ± 0.05 V from that of the stack with no layer, for an unknown cause. So the zero of these shifts is unsure by about that much, and those from the blank were mostly more negative than the measured ones.", "threshold_shift_of_all_cells_V": {"mean": -0.515, "standard_error": 0.074, "cells": 128, "mean_from_the_stack_with_no_layer": -0.25}, "r2SCAN": {"vacuum_step_hafnia_less_silica_eV": -1.802, "slab_gap_eV": 4.294, "highest_filled_state_shares": {"O": 0.95, "Si": 0.03, "Hf": 0.0, "La": 0.02, "P": 0.0}, "lowest_empty_state_shares": {"O": 0.39, "Si": 0.0, "Hf": 0.6, "La": 0.0, "P": 0.0}, "threshold_shift_V": 0.282, "largest_force_left_eV_per_angstrom": 1.421, "dopants": {"La": {"effective_coordination_number": 5.63, "oxygen_bond_angstrom": 2.453, "share_of_its_oxygens_on_Si": 0.28, "share_of_its_oxygens_on_Hf": 0.56}, "P": {"effective_coordination_number": 3.96, "oxygen_bond_angstrom": 1.553, "share_of_its_oxygens_on_Si": 0.12, "share_of_its_oxygens_on_Hf": 0.38}}, "Si_O_Si_bridges": 45, "oxygens_on_one_Si": 7, "O_O_bonds": 0}, "structure_from_the_learned_potentials": {"cell_angstrom": [10.5, 10.5, 30.0], "elements": "O Si O Si O O O Si O O Si Si O O Si Si O Si O Si O O O O O O Si O O Si Si O Si O O O O O O O O O Si O Si Si Si Si O O O O O O O O Si Si O O O O Si Si O O Si O O O O Si O O Hf O Hf O O O O O O O Hf Hf O Hf O O O O O O O O O O O Hf O Hf O O O Hf Hf O Hf O Hf O O O O Hf O O O O O Hf Hf Hf O Hf O Hf O O O O O Hf Hf O Hf Hf Hf O Hf O Hf O O La O O O La La O P P O O O O La O O La O La O O", "tags": "1001101011100111000101100011100111001000000110010111100010001011001111101211211111111112221221112222222121112221222121212221111122212112222111221111111111111111111111", "positions_angstrom": [[6.014, 1.063, 12.16], [8.084, 5.656, 6.706], [2.458, 1.23, 7.902], [0.555, 1.474, 12.011], [4.178, 6.242, 10.081], [4.621, 7.228, 5.611], [2.521, 2.978, 9.954], [8.967, 0.831, 7.291], [4.023, 6.881, 12.58], [6.327, 8.94, 11.155], [2.84, 3.318, 11.489], [7.81, 8.662, 6.908], [7.625, 8.585, 8.541], [8.12, 6.66, 10.712], [3.124, 6.342, 11.394], [6.818, 9.436, 9.619], [8.011, 5.58, 8.335], [2.859, 3.557, 5.873], [8.404, 7.239, 6.379], [8.876, 4.395, 14.516], [5.014, 1.647, 7.349], [9.009, 4.576, 12.901], [9.653, 2.293, 11.826], [6.356, 9.006, 6.276], [0.539, 3.223, 8.071], [4.599, 8.04, 8.075], [5.843, 2.466, 11.333], [9.304, 4.381, 10.278], [7.385, 3.914, 14.907], [5.016, 5.669, 6.025], [3.93, 6.607, 8.501], [7.685, 0.164, 10.327], [1.236, 7.384, 9.34], [2.524, 4.865, 11.754], [9.648, 1.973, 6.342], [4.716, 5.544, 7.603], [0.929, 0.786, 10.587], [10.43, 6.488, 9.059], [6.643, 5.344, 5.941], [5.637, 10.237, 8.864], [2.336, 6.854, 8.259], [2.965, 3.714, 7.485], [6.07, 1.26, 8.496], [7.136, 3.43, 11.612], [8.662, 7.485, 14.765], [10.417, 3.417, 6.552], [4.815, 8.59, 6.545], [9.65, 9.583, 12.735], [9.85, 0.458, 8.585], [9.842, 9.34, 11.108], [1.47, 1.3, 16.489], [1.846, 2.394, 12.421], [1.85, 7.194, 10.844], [3.967, 4.629, 5.278], [7.546, 1.38, 7.849], [0.984, 8.976, 9.15], [7.026, 10.366, 11.807], [3.644, 0.997, 6.76], [3.87, 9.921, 6.33], [9.304, 4.615, 6.321], [4.434, 3.101, 11.844], [1.226, 3.705, 5.57], [8.979, 5.863, 9.618], [8.79, 3.646, 11.607], [8.76, 9.914, 6.503], [3.258, 1.998, 5.514], [0.076, 10.137, 9.813], [8.107, 10.125, 12.942], [5.803, 2.244, 9.745], [10.067, 3.65, 15.307], [0.218, 0.279, 13.079], [2.073, 2.758, 8.437], [10.373, 5.287, 18.873], [3.296, 9.165, 22.9], [5.008, 9.129, 19.221], [8.606, 5.395, 20.742], [1.543, 8.05, 23.185], [6.46, 5.069, 19.433], [9.649, 0.24, 16.501], [10.289, 2.788, 19.258], [1.56, 7.878, 21.035], [1.633, 4.046, 17.4], [5.063, 2.528, 20.958], [4.786, 1.052, 16.194], [1.593, 9.13, 19.278], [3.159, 6.577, 20.601], [1.496, 0.027, 20.813], [10.294, 0.137, 24.288], [8.542, 4.235, 24.714], [5.041, 4.234, 24.722], [7.259, 7.232, 14.001], [8.545, 1.429, 24.663], [1.546, 9.489, 24.712], [5.031, 7.595, 20.954], [9.213, 5.934, 15.049], [3.619, 4.942, 19.57], [10.293, 9.165, 22.899], [8.542, 9.487, 24.714], [5.043, 6.678, 24.665], [3.295, 5.385, 24.29], [10.29, 1.388, 22.704], [3.296, 0.134, 24.291], [1.54, 6.679, 24.657], [5.062, 10.448, 20.853], [1.539, 1.43, 24.661], [10.292, 1.24, 20.575], [1.595, 3.897, 19.44], [1.656, 2.564, 21.04], [6.794, 0.135, 24.29], [3.296, 3.915, 22.899], [8.542, 2.799, 23.188], [6.638, 7.696, 18.836], [6.79, 3.916, 22.901], [3.295, 1.388, 22.708], [5.044, 9.486, 24.718], [5.097, 3.6, 19.195], [6.788, 6.639, 22.708], [5.311, 3.582, 17.188], [6.791, 9.166, 22.898], [8.53, 7.853, 21.056], [10.293, 6.637, 22.704], [8.542, 8.05, 23.188], [6.792, 5.384, 24.292], [8.572, 3.925, 19.394], [8.508, 2.547, 21.094], [10.268, 6.635, 20.518], [0.358, 0.301, 18.625], [0.026, 5.094, 16.775], [1.546, 4.237, 24.714], [3.295, 6.638, 22.707], [5.047, 1.429, 24.667], [8.668, 0.104, 20.337], [8.545, 6.676, 24.658], [6.88, 1.068, 20.528], [6.951, 6.69, 20.581], [10.294, 3.913, 22.899], [5.043, 8.048, 23.189], [1.545, 2.799, 23.187], [10.294, 5.385, 24.287], [1.172, 6.476, 16.125], [3.302, 1.124, 20.566], [3.178, 7.762, 18.964], [5.042, 2.798, 23.191], [6.792, 1.39, 22.707], [4.865, 9.117, 17.101], [7.154, 2.166, 16.511], [3.311, 10.293, 19.03], [7.004, 2.494, 19.006], [8.359, 7.866, 16.294], [3.199, 2.784, 16.371], [8.465, 9.249, 18.161], [4.643, 9.466, 14.714], [5.297, 10.085, 15.929], [0.571, 0.224, 17.04], [3.258, 2.483, 18.919], [6.52, 10.426, 18.829], [9.717, 8.346, 13.796], [1.317, 9.352, 17.028], [3.036, 7.718, 15.796], [6.823, 10.293, 15.944], [8.39, 4.373, 17.437], [6.516, 5.972, 16.761], [10.367, 8.034, 19.077], [6.339, 6.56, 12.132], [4.512, 6.144, 16.071], [1.46, 5.388, 20.807]]}, "structure_after_r2SCAN": {"cell_angstrom": [10.5, 10.5, 30.0], "elements": "O Si O Si O O O Si O O Si Si O O Si Si O Si O Si O O O O O O Si O O Si Si O Si O O O O O O O O O Si O Si Si Si Si O O O O O O O O Si Si O O O O Si Si O O Si O O O O Si O O Hf O Hf O O O O O O O Hf Hf O Hf O O O O O O O O O O O Hf O Hf O O O Hf Hf O Hf O Hf O O O O Hf O O O O O Hf Hf Hf O Hf O Hf O O O O O Hf Hf O Hf Hf Hf O Hf O Hf O O La O O O La La O P P O O O O La O O La O La O O", "tags": "1001101011100111000101100011100111001000000110010111100010001011001111101211211111111112221221112222222121112221222121212221111122212112222111221111111111111111111111", "positions_angstrom": [[6.057, 1.092, 12.205], [8.084, 5.656, 6.706], [2.458, 1.23, 7.902], [0.772, 1.532, 11.818], [4.189, 6.268, 10.076], [4.621, 7.228, 5.611], [2.61, 3.123, 9.906], [8.967, 0.831, 7.291], [3.984, 7.161, 12.524], [6.329, 8.826, 11.189], [3.01, 3.418, 11.431], [7.81, 8.662, 6.908], [7.625, 8.585, 8.541], [8.19, 6.479, 10.8], [3.16, 6.438, 11.368], [6.822, 9.439, 9.675], [8.011, 5.58, 8.335], [2.859, 3.557, 5.873], [8.404, 7.239, 6.379], [9.716, 4.446, 14.013], [5.014, 1.647, 7.349], [9.67, 4.484, 12.42], [9.795, 2.146, 11.512], [6.356, 9.006, 6.276], [0.539, 3.223, 8.071], [4.599, 8.04, 8.075], [6.001, 2.45, 11.318], [9.306, 4.223, 9.946], [8.206, 4.134, 14.504], [5.016, 5.669, 6.025], [3.93, 6.607, 8.501], [7.599, 0.113, 10.492], [1.226, 7.392, 9.327], [2.722, 4.941, 11.848], [9.648, 1.973, 6.342], [4.716, 5.544, 7.603], [1.188, 0.816, 10.414], [10.43, 6.488, 9.059], [6.643, 5.344, 5.941], [5.637, 10.237, 8.864], [2.336, 6.854, 8.259], [2.965, 3.714, 7.485], [6.07, 1.26, 8.496], [7.344, 3.35, 11.615], [9.593, 7.394, 14.415], [10.417, 3.417, 6.552], [4.815, 8.59, 6.545], [9.894, 9.741, 12.587], [9.85, 0.458, 8.585], [9.942, 9.485, 10.994], [2.487, 1.391, 15.675], [2.007, 2.47, 12.307], [1.833, 7.187, 10.831], [3.967, 4.629, 5.278], [7.546, 1.38, 7.849], [0.984, 8.976, 9.15], [6.959, 10.219, 12.056], [3.644, 0.997, 6.76], [3.87, 9.921, 6.33], [9.304, 4.615, 6.321], [4.602, 3.181, 11.801], [1.226, 3.705, 5.57], [8.999, 5.802, 9.597], [8.972, 3.524, 11.334], [8.76, 9.914, 6.503], [3.258, 1.998, 5.514], [0.187, 10.216, 9.74], [8.366, 10.168, 12.882], [5.87, 2.27, 9.733], [10.79, 3.571, 14.839], [0.482, 0.401, 12.94], [2.073, 2.758, 8.437], [11.471, 5.45, 18.201], [4.376, 9.367, 22.183], [6.053, 9.337, 18.433], [9.68, 5.626, 20.054], [2.623, 8.253, 22.469], [7.479, 5.237, 18.843], [10.627, 0.417, 15.9], [11.335, 2.982, 18.558], [2.667, 8.081, 20.318], [2.656, 4.102, 16.67], [6.128, 2.691, 20.275], [5.988, 1.095, 15.193], [2.677, 9.32, 18.547], [4.243, 6.782, 19.885], [2.579, 0.208, 20.101], [11.374, 0.34, 23.571], [9.622, 4.438, 23.998], [6.121, 4.437, 24.005], [8.118, 7.064, 13.899], [9.625, 1.632, 23.946], [2.626, 9.692, 23.995], [6.09, 7.81, 20.258], [10.364, 5.933, 14.373], [4.678, 5.146, 18.816], [11.373, 9.368, 22.182], [9.622, 9.69, 23.997], [6.123, 6.88, 23.948], [4.375, 5.587, 23.574], [11.37, 1.59, 21.987], [4.376, 0.337, 23.574], [2.62, 6.882, 23.94], [6.114, 10.605, 20.115], [2.619, 1.633, 23.944], [11.371, 1.433, 19.858], [2.676, 4.089, 18.733], [2.716, 2.756, 20.322], [7.874, 0.338, 23.574], [4.376, 4.118, 22.183], [9.622, 3.002, 22.472], [7.606, 7.891, 18.125], [7.87, 4.119, 22.184], [4.375, 1.591, 21.992], [6.124, 9.688, 24.001], [6.143, 3.767, 18.54], [7.868, 6.841, 21.992], [6.324, 3.685, 16.55], [7.871, 9.369, 22.182], [9.59, 8.073, 20.316], [11.373, 6.84, 21.987], [9.622, 8.253, 22.471], [7.872, 5.587, 23.576], [9.624, 4.126, 18.766], [9.576, 2.733, 20.398], [11.36, 6.829, 19.818], [1.497, 0.531, 17.916], [0.982, 5.147, 16.143], [2.626, 4.44, 23.997], [4.375, 6.841, 21.99], [6.127, 1.631, 23.95], [9.733, 0.314, 19.604], [9.625, 6.879, 23.941], [7.938, 1.234, 19.822], [8.001, 6.912, 19.879], [11.374, 4.116, 22.182], [6.123, 8.251, 22.472], [2.625, 3.002, 22.47], [11.374, 5.588, 23.57], [2.174, 6.56, 15.579], [4.364, 1.29, 19.858], [4.269, 7.958, 18.23], [6.122, 3.0, 22.474], [7.872, 1.593, 21.99], [5.831, 9.227, 16.168], [8.32, 2.252, 15.934], [4.38, 10.512, 18.252], [8.063, 2.684, 18.339], [9.479, 7.605, 15.983], [4.283, 2.805, 15.693], [9.518, 9.35, 17.506], [6.281, 9.515, 13.672], [6.559, 10.134, 15.11], [1.583, 0.382, 16.334], [4.324, 2.654, 18.245], [7.548, 10.648, 18.079], [10.342, 8.474, 13.484], [2.3, 9.497, 16.306], [3.869, 7.775, 15.003], [8.047, 10.274, 15.479], [9.407, 4.621, 16.853], [7.394, 6.031, 16.124], [11.471, 8.228, 18.402], [6.49, 6.605, 12.376], [5.601, 6.252, 14.702], [2.554, 5.588, 20.102]]}, "run_times": ["melt and quench of 2 cells with the learned potential PET-MAD, 64 runs (166 atoms): 2,518 to 6,995 s each on 4 vCPUs (AMD EPYC, Intel Xeon).", "r²SCAN relaxation, 128 runs (166 atoms): 120 to 967 s each on 16 vCPUs (AMD EPYC, Intel Xeon).", "HSE06 single point, 4 runs (166 atoms): 465 to 1,938 s each on 16 vCPUs (AMD EPYC, Intel Xeon)."]}